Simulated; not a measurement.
{"formula": "La2TmInO6", "space_group": "P2_1/c", "property": "band gap", "method": {"name": "HSE06, without phonons or spin–orbit coupling", "program": "our DFT code", "known_error": "In our tests on crystals other than halides to which it gave 4 to 6 eV, HSE06 missed 14 measured band gaps by 0.4 eV on average, nearly always too narrow, and 28 edges of absorption by as much, either way."}, "notes": ["Real 4f levels can lie within the gap, and absorb light below it.", "The gap with spin–orbit coupling isn't calculated, since our PAW files with 4f electrons in the core are only scalar-relativistic.", "Spin–orbit coupling, which is left out, may narrow this gap.", "Coordinates of k are in the reciprocal axes of the conventional cell.", "The remaining notes are on the crystal's structure and ground state.", "Tm is calculated as trivalent, with its 4f electrons held in the core, so their moment and levels are left out. Its PAW file is pslibrary's, regenerated with an added f projector that was set by agreement with VASP.", "Tm's empty 4f level may really lie below the conduction band, and narrow the gap."], "values": {"band_gap_eV": 5.65, "gap_type": "indirect", "valence_top_at": "zone-boundary point k = (0.5, 0, 0)", "conduction_bottom_at": "Γ", "least_direct_gap_eV": 5.97, "least_direct_gap_at": "Γ", "band_gap_with_spin_orbit_eV": null}, "structure": {"cell": {"a": 5.779, "b": 5.98, "c": 10.111, "beta": 124.54}, "sites": [["La", "4e", 0.266, 0.0509, 0.7508], ["Tm", "2a", 0, 0, 0], ["In", "2d", 0.5, 0, 0.5], ["O", "4e", 0.1344, 0.0477, 0.2515], ["O", "4e", 0.2609, 0.6973, 0.0626], ["O", "4e", 0.3676, 0.1986, 0.0612]], "relaxed_in": "r²SCAN", "starting_structure": "a calculated one from the Alexandria database"}, "ground_state": {"method": "r²SCAN", "program": "our DFT code", "energy_above_hull_meV_per_atom": 0, "band_gap_eV": 4.68, "magnetic_order_without_4f_moments": "none"}, "run_times": {"this_property": ["Our DFT code, HSE06 single point with band energies (20 atoms, 24 k-points, bands at 6 k-points): 2.1 min on 16 vCPUs (AMD EPYC)."]}}